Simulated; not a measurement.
{"formula": "C7H5BrN2S", "space_group": "P-1", "property": "Bader charges", "method": {"name": "r²SCAN+rVV10, with Bader's analysis of the density", "program": "our DFT code", "known_error": "In our tests on over 100 crystals, our DFT code's and VASP's mean charges of an element differed by 0.01 e in the median, and by about 0.3 e at most, in perchlorates, where our DFT code's match a calculation with all the electrons."}, "notes": ["Sites are numbered by element in the order of the structure's list, and are given only where an element's atoms differ by 0.05 e or more.", "A Bader charge is not an oxidation state: in a salt it's usually smaller, and in an alloy it also counts how the atoms share the space.", "Our own script averages the atoms' charges, and gives any maximum of the density on a bond between two like atoms of a non-metal or metalloid to those atoms.", "The remaining notes are on the crystal's structure and ground state.", "In a crystal of molecules, the gap in r²SCAN+rVV10 was typically 35 to 45% narrower than by G₀W₀ in our tests."], "structure": {"cell": {"a": 6.904, "b": 6.922, "c": 8.781, "alpha": 94.34, "beta": 106.25, "gamma": 98.63}, "sites": [["C", "2i", 0.0741, 0.0451, 0.2754], ["C", "2i", 0.1389, 0.0056, 0.7413], ["C", "2i", 0.1355, 0.2947, 0.097], ["C", "2i", 0.1941, 0.192, 0.7086], ["C", "2i", 0.1769, 0.8947, 0.3223], ["C", "2i", 0.2741, 0.4654, 0.1211], ["C", "2i", 0.3254, 0.3568, 0.3492], ["H", "2i", 0.0185, 0.2166, -0.007], ["H", "2i", 0.2946, 0.5635, 0.0348], ["H", "2i", 0.344, 0.2706, 0.7132], ["H", "2i", 0.3373, 0.8913, 0.3393], ["H", "2i", 0.3833, 0.3379, 0.4738], ["N", "2i", 0.1697, 0.226, 0.2439], ["N", "2i", 0.3911, 0.5034, 0.2787], ["S", "2i", 0.0146, 0.6949, 0.3444], ["Br", "2i", 0.3246, 0.8314, 0.7971]], "relaxed_in": "r²SCAN+rVV10", "starting_structure": "a measured one from the Crystallography Open Database"}, "values": {"mean_charges_e": {"C": 0.24, "H": 0.13, "N": -1.33, "S": 0.37, "Br": -0.05}, "charges_of_unlike_sites_e": {"C1": 0.44, "C2": -0.06, "C3": 0.33, "C4": -0.24, "C5": -0.25, "C6": 0.44, "C7": 1.03, "H1": 0.11, "H2": 0.09, "H3": 0.18, "H4": 0.13, "H5": 0.14, "N1": -1.38, "N2": -1.28}, "mean_basin_volumes_Å3": {"C": 10.8, "H": 6.3, "N": 13.3, "S": 24.8, "Br": 37.2}}, "ground_state": {"method": "r²SCAN+rVV10", "program": "our DFT code", "energy_above_hull_meV_per_atom": 355, "magnetic_order": "none"}, "notes_on_the_results": {"notes": ["The remaining notes are on the crystal's structure and ground state.", "Its volume ends 6% smaller than in the measured structure from which it began. The calculation leaves out thermal and zero-point expansion."]}, "run_times": {"this_property": ["Our DFT code, r²SCAN+rVV10 single point with Bader charges (32 atoms, 120 k-points): 21 s on 16 vCPUs (AMD EPYC)."]}}